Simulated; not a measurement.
{"formula": "C15H10BrClO", "space_group": "P-1", "property": "refractive index and optical absorption", "method": {"name": "r²SCAN+rVV10 by independent particles, moved to HSE06's gap, without excitons, local fields, phonons or spin–orbit coupling", "program": "dft", "known_error": "In our tests on three crystals of molecules or rare-gas atoms the refractive index was 6 to 9% too high, partly because their relaxed cells are denser than the measured ones."}, "notes": ["Local fields, which are strong in a molecule or a molecular ion, would lower the index most along its bonds, and can halve the birefringence, though they hardly changed a carbonate's.", "The onsets rest on HSE06's gap, which is too narrow in such crystals, and leave out excitons, which lower a real edge and so take back much of that error, or reverse it. In our two tests, that gap lay 0.3 and 0.4 eV above the measured edge of absorption.", "Coordinates of k are in the reciprocal axes of the conventional cell.", "The remaining notes are on the crystal's structure and ground state.", "In a crystal of molecules, the gap in r²SCAN+rVV10 was typically 35 to 45% narrower than by G₀W₀ in our tests."], "values": {"refractive_index_at_long_wavelengths": 1.91, "electronic_permittivity": 3.73, "refractive_index_at_589_nm": 2.02, "refractive_index_at_589_nm_by_polarisation": {"at 14° from b": 1.63, "at 23° from a": 1.95, "at 33° from c": 2.5}, "birefringence_at_long_wavelengths": 0.655, "birefringence_at_589_nm": 0.868, "abbe_number": 8.6, "onset_of_direct_absorption_at_1_per_μm_eV": 3.05, "onset_above_band_gap_eV": 0.16, "onset_of_direct_absorption_at_10_per_μm_eV": 3.14, "direct_absorption_at_589_nm_per_μm": 0, "efficiency_of_an_ideal_solar_cell_0.5_μm_thick_by_direct_absorption_percent": 4.1}, "structure": {"cell": {"a": 5.872, "b": 7.126, "c": 14.536, "alpha": 87.69, "beta": 83.48, "gamma": 87.53}, "sites": [["C", "2i", 0.0017, 0.0576, 0.1594], ["C", "2i", 0.1027, 0.0852, 0.3418], ["C", "2i", 0.1046, 0.9825, 0.6771], ["C", "2i", 0.155, 0.9998, 0.7677], ["C", "2i", 0.2025, 0.509, 0.7551], ["C", "2i", 0.2121, 0.1286, 0.176], ["C", "2i", 0.2526, 0.4435, 0.8421], ["C", "2i", 0.2603, 0.1379, 0.268], ["C", "2i", 0.3437, 0.2342, 0.0138], ["C", "2i", 0.363, 0.6484, 0.2235], ["C", "2i", 0.365, 0.494, 0.6783], ["C", "2i", 0.3805, 0.1923, 0.1022], ["C", "2i", 0.4193, 0.5847, 0.3095], ["C", "2i", 0.4674, 0.7065, 0.0545], ["C", "2i", 0.4704, 0.3645, 0.8532], ["H", "2i", 0.0388, 0.9544, 0.911], ["H", "2i", 0.0349, 0.5721, 0.7465], ["H", "2i", 0.1401, 0.0951, 0.4126], ["H", "2i", 0.1224, 0.4562, 0.9008], ["H", "2i", 0.174, 0.2272, 0.9918], ["H", "2i", 0.1949, 0.7098, 0.2142], ["H", "2i", 0.3154, 0.0583, 0.7799], ["H", "2i", 0.3251, 0.5423, 0.6102], ["H", "2i", 0.4227, 0.1912, 0.2817], ["H", "2i", 0.448, 0.7877, 0.8793], ["O", "2i", 0.2656, 0.7166, 0.0387], ["Br", "2i", 0.1972, 0.602, 0.4151], ["Cl", "2i", 0.3061, 0.0473, 0.5864]], "relaxed_in": "r²SCAN+rVV10", "starting_structure": "a measured one from the Crystallography Open Database"}, "ground_state": {"method": "r²SCAN+rVV10", "program": "dft", "energy_above_hull_meV_per_atom": 217, "magnetic_order": "none"}, "notes_on_the_results": {"notes": ["Every transition is moved up by 0.69 eV, which makes the least direct gap 2.89 eV, as in HSE06. That is also its band gap.", "The transition across r²SCAN+rVV10's least direct gap, at the zone-boundary point k = (0.5, 0.5, 0.5), is forbidden or nearly so: its Kane energy 2|p|²/m is under 0.01 eV. The first transition at that point whose mean Kane energy is 1 eV or more lies 0.63 eV higher.", "Some polarisation reaches 1 per μm at 3.00 eV, and at 3.53 eV all of them do, a spread of 0.53 eV. The first polarisation lies at 29° from c and the last at 26° from b, 87° apart.", "Up to 10 eV, the mean ε₂, smoothed by 0.1 eV, has 5 peaks, of which the lowest in energy and the most prominent are 6.1 at 3.6 eV, 1.4 at 4.5 eV, 4.7 at 5.8 eV and 1.5 at 8.4 eV.", "The mean indices, the absorption, its onsets and the efficiency are from n and k averaged over the three principal polarisations, whose permittivities are the eigenvalues of the complex tensor. The electronic permittivity is the mean of those eigenvalues in the static limit, and so needn't be the mean index squared.", "Sunlight (AM1.5G) offers 2.5 mA/cm² above the band gap of 2.89 eV, of which a film 500 nm thick on a mirror, with no reflection at its front, absorbs 1.7. With only the radiative loss of a perfect absorber with that gap, a film's efficiency would be 4.1%."]}, "run_times": {"this_property": ["HSE06 single point with band energies (56 atoms, 16 k-points, bands at 4 k-points): 19 s on 32 vCPUs (AMD EPYC).", "r²SCAN+rVV10 single point with independent-particle optics (56 atoms, 32 k-points, 232 bands, k·p interpolation between the k-points): 57 s on 16 vCPUs (Intel Xeon).", "r²SCAN+rVV10 single point with independent-particle optics (56 atoms, 32 k-points, 1 k-point for the optics, 74 empty bands): 43 s on 16 vCPUs (Intel Xeon).", "Together these used 37 vCPU-minutes."]}}